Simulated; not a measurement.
{"series": "adsorption of a growth species, as the face changes (reaction: InCH₃(g) → InCH₃*; crystal: InN; cover: H)", "what_changes": "the face", "about": "These values are gathered from the members' own records, and the series may have further members that aren't given here. A pair of members is compared in the methods that have both. The methods disagree on it if two put it in opposite orders, each by more than any stated margin, and it's otherwise too close to tell if one is within that margin. Signs are counted likewise. A percentage is null where the mean size is within the margin. Agreement between methods doesn't show that they're right.", "quantities": [{"quantity": "the adsorption energy, in eV", "methods_and_checks": ["Plane-wave PAW DFT on slabs in the DFT code, with no zero-point terms. A learned potential proposed the structures, r²SCAN+rVV10 converged them, and any other method is a single point on those. This sort of step hasn't been checked against measurements. Where 17 of our saddles' energies from the gas were set against experiments, mostly for small molecules on silicon and metals, r²SCAN+rVV10 was off by 0.38 eV on average (70% of their mean size), and too low in 16. On the same structures the error was 0.30 eV (55%) in rev-vdW-DF2, 0.28 eV (51%) in RPBE. RPBE has no dispersion term, so can put a state that dispersion binds, as it does a large adsorbed molecule, far too high. The methods' agreement is therefore also counted without it."], "members": [{"member": "(000-1), with one top atom in four uncovered", "r²SCAN+rVV10": -1.49, "HSE06-D3(BJ)": -1.52, "rev-vdW-DF2": -1.24, "RPBE": -0.56}, {"member": "(0001), with one top atom in four uncovered", "r²SCAN+rVV10": -2.39, "HSE06-D3(BJ)": -2.42, "rev-vdW-DF2": -1.98, "RPBE": -1.41}, {"member": "(0001)-2×2 with N adatoms", "note": "Its own record lists a doubt. It opens a bond of the surface's as it binds.", "r²SCAN+rVV10": -2.14, "HSE06-D3(BJ)": -2.25, "rev-vdW-DF2": -1.77, "RPBE": -1.26}], "agreement": {"margin": 0.03, "all methods but RPBE": {"on_each_member's_sign": {"agree": 3, "disagree": 0}, "on_each_pair's_order": {"agree": 3, "disagree": 0}}, "all methods": {"on_each_member's_sign": {"agree": 3, "disagree": 0}, "on_each_pair's_order": {"agree": 3, "disagree": 0}}, "HSE06-D3(BJ) against r²SCAN+rVV10": {"on_each_member's_sign": {"agree": 3, "disagree": 0}, "on_each_pair's_order": {"agree": 3, "disagree": 0}, "mean_difference": -0.0567, "mean_absolute_difference_as_percent_of_the_mean_size": 2.8, "mean_absolute_difference_in_changes_between_members_as_percent_of_their_mean_size": 8.9}, "rev-vdW-DF2 against r²SCAN+rVV10": {"on_each_member's_sign": {"agree": 3, "disagree": 0}, "on_each_pair's_order": {"agree": 3, "disagree": 0}, "mean_difference": 0.343, "mean_absolute_difference_as_percent_of_the_mean_size": 17.1, "mean_absolute_difference_in_changes_between_members_as_percent_of_their_mean_size": 17.8}, "RPBE against r²SCAN+rVV10": {"on_each_member's_sign": {"agree": 3, "disagree": 0}, "on_each_pair's_order": {"agree": 3, "disagree": 0}, "mean_difference": 0.93, "mean_absolute_difference_as_percent_of_the_mean_size": 46.3, "mean_absolute_difference_in_changes_between_members_as_percent_of_their_mean_size": 11.1}}}]}